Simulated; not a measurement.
{"subject": "A step of wet etching: the Ge–O bond of GeCl₃–OGeH₃, attacked in water by OH⁻, with 3 further water molecules", "context": "The cluster is a free molecule that stands for one site of GeO₂, with no lattice to hold it. The etchant is met in TMAH, KOH and ammonia baths. Clusters and etchants are crossed systematically, so this needn't be a workable etch, and one step's rate isn't a film's etch rate.", "cluster_smiles": "[Cl][Ge:1]([Cl])([Cl])[O:2][GeH3]", "etchant_smiles": "[OH-:3]", "numbered_atoms": "1 is the centre, 2 leaves it, and 3 or an atom like it attacks. Protons on N, O, S and halogens are free to move, so the names are of the starting forms.", "total_charge": -1, "method": {"search": "A learned potential (OrbMol-v2), with a correction for the solvent that we fitted to DFT, searched at random for the complexes, intermediates and saddles, with protons passing directly or by way of the other molecules. It kept only paths on which the named etchant breaks the named bond, though a water may bind the centre too, and which leave the cluster's other bonds whole. So an attack by another of the molecules, on another bond or on a capping group may be faster. Most of that search ran on a quicker network that we taught to copy the potential, which then refined the lowest. All structures are closed shells, so no path by way of radicals, or of the solid's own electrons and holes, was searched.", "structures_and_vibrations": "B3LYP-D4 in PySCF, in a C-PCM continuum of water with SMD's radii (but at least 2 Å for metals), then converged the lowest candidates, followed each saddle downhill to both its ends by relaxations in short steps, and gave the vibrations, by differences of its forces. Its basis is def2-SVP on H to F, and def2-TZVP on heavier atoms without the main groups' f functions, with diffuse functions on N, chalcogens and halogens. Every structure, vibration and energy here is from DFT or beyond. ", "energies": "Final energies are single points by PySCF, in the def2-TZVPD basis with density fitting, in SMD's continuum of water at 25 °C, with SMD18's radii for Br and I and at least 2 Å for each metal. Elements past Kr have def2's scalar-relativistic core potentials, and there is no other relativity, no spin–orbit coupling and no counterpoise correction. The second continuum is C-PCM, with 1.2 times the van der Waals radii (1.32 Å for H, and at least 2.4 Å for metals) and no surface tensions. The values in a vacuum are on the same structures. There most ions with two or more negative charges don't bind their last electrons, which only the basis holds in. CCSD(T) is a composite estimate of its basis limit in a vacuum, with ωB97M-V's solvation energy added: Hartree–Fock in quadruple zeta, MP2's correlation extrapolated from triple and quadruple zeta (both by PySCF), and Psi4's DLPNO-CCSD(T) less its local MP2 in triple zeta, with its normal cut-offs, but for a tight one on pairs and looser ones on triples. The bases are jun-cc-pV(n+d)Z for H, B to F and Al to Cl, cc-pwCVnZ for the d block, and aug-cc-pwCVnZ less its highest diffuse shell for the heavier p block, with core potentials from Cu on. The d block's outer cores and the heavier p block's d shells are correlated, and other cores are frozen. On 14 small reactions of ours, the local approximation was 0.014 eV (0.6% of their mean size) from canonical CCSD(T) on average, and at most 0.04 eV (3%), and bound every complex a little too weakly.", "charges_and_bond_orders": "Charges, Wiberg's bond orders (both in intrinsic atomic orbitals) and frontier levels are ωB97M-V's in SMD. Atoms are numbered by their lines in that point's own structure, and angles are in degrees.", "free_energies": "A free energy adds to each method's energy the zero-point and thermal terms of a rigid rotor and harmonic oscillator, with Grimme's free-rotor entropy for soft modes, at 1 mol/L. Each state is the lowest arrangement that was found for it, with no symmetry number or entropy of conformers, so values are for one bond. Changes of conformer and of hydrogen bonds, the moves of protons away from an intermediate's centre or within the reactants' and products' complexes, and a metal's uptake of water are all taken to be fast.", "barriers_and_rates": "The barrier is the largest rise in free energy along the path, from the separate reactants, their complex, or any intermediate that is reached before that rise's top. B3LYP-D4, with estimated thermal terms, judges which minima off the path are so reached. But where such a minimum seemed deep enough to raise the barrier, and its way in lay within about 30 kJ/mol of that top, ωB97M-V at 25 °C settles it for all methods. Every method's barrier is along the path that is lowest by ωB97M-V, which needn't be its own lowest. Rates are Eyring's, with no tunnelling or recrossing. The continuum is that of pure water at 25 °C at every temperature, which is a rough stand-in for a hot or concentrated bath, and its own entropy is counted in the energy. Bringing molecules together costs a gas's entropy here, so a barrier from the separate reactants probably grows too fast with temperature, by roughly 15 kJ/mol in 100 K, and these rates give no reliable activation energy."}, "known_errors": "These calculations missed their check against measurements, in every method. On 31 measured rates of molecules in water, ωB97M-V's barriers are 13 kJ/mol (17%) off on average, which is over a hundredfold in rate. It orders 49 of 53 clearly different pairs of molecules' rates rightly, but its differences are about as far off as the measured ones are large. Against 19 etch rates of Si, Ge and their compounds, each taken as one site's barrier, it's 27 kJ/mol (30%) off, and orders only 16 of 21 clear pairs rightly, so it doesn't predict selectivities. Its 22 activation energies are 30 kJ/mol (51%) too low on average. No molecule tested an oxidation, fluoride's attack on Si, or any bond of Si or Ge but Si–O, and nothing tested HfO₂, ZrO₂, a low-k film or any III–V compound but AlN. Water's own path also runs in such a bath, so a barrier above water's doesn't mean that this etchant slows the step. In our own tests, three new searches in place of the one, with an earlier and less thorough way of following them up, moved 102 barriers by 4 kJ/mol (6%) on average, 13 of them by over 10, and by at most 26. Converging and vibrating the structures again in a triple-zeta basis on every atom moved 21 smaller cases' barriers by 1.2 kJ/mol (1.4%) on average, and by at most 4. The forces leave out the grid's response. Adding it, on a finer grid, moved 34 structures' free energies by 0.3 kJ/mol on average (0.4% of a typical barrier), and by at most 3.", "separate_reactants": {"about": "The zero of every level is the cluster alone at 1 mol/L, and the etchant together with its waters at 1 mol/L, each in the continuum.", "cluster": {"centre": "Ge2", "centre's_charge": 1.26, "centre's_neighbours": [{"atoms": "Ge2–O5", "group": "O(Ge), which leaves", "length_ang": 1.733, "bond_order": 0.86, "charge": -0.91, "hydrogen_bonds_accepted": 0}, {"atoms": "Ge2–Cl1", "group": "Cl", "length_ang": 2.152, "bond_order": 0.88, "charge": -0.29, "hydrogen_bonds_accepted": 0, "angle_from_the_leaving_atom": 108}, {"atoms": "Ge2–Cl3", "group": "Cl", "length_ang": 2.159, "bond_order": 0.86, "charge": -0.3, "hydrogen_bonds_accepted": 0, "angle_from_the_leaving_atom": 112}, {"atoms": "Ge2–Cl4", "group": "Cl", "length_ang": 2.159, "bond_order": 0.86, "charge": -0.3, "hydrogen_bonds_accepted": 0, "angle_from_the_leaving_atom": 112}], "highest_filled_eV": -11.181, "lowest_empty_eV": -0.117}, "etchant_with_its_waters": {"molecules": "OH⁻ + 3 H₂O", "highest_filled_eV": -9.85}}, "mechanism": "associative: the centre takes a new group, and the bond breaks afterwards", "lowest_path_found": [{"point": "the reactants' complex", "molecules": "Ge₂H₃OCl₃ + OH⁻ + 3 H₂O", "free_energy_at_25_C_kJ_per_mol": {"ωB97M-V": 36.9, "PBE0-D3(BJ)": 38.0, "r²SCAN-D4": 35.9, "LC-ωPBE-D3(BJ)": 39.7, "ωB97M-V in C-PCM": 45.1}, "energy_without_thermal_terms_by_ωB97M-V_kJ_per_mol": -25.8, "centre": "Ge2", "centre's_charge": 1.25, "centre's_neighbours": [{"atoms": "Ge2–O5", "group": "O(Ge), which leaves", "length_ang": 1.743, "bond_order": 0.83, "charge": -0.89, "hydrogen_bonds_accepted": 2}, {"atoms": "Ge2–Cl1", "group": "Cl", "length_ang": 2.146, "bond_order": 0.9, "charge": -0.28, "hydrogen_bonds_accepted": 0, "angle_from_the_leaving_atom": 108}, {"atoms": "Ge2–Cl3", "group": "Cl", "length_ang": 2.156, "bond_order": 0.87, "charge": -0.3, "hydrogen_bonds_accepted": 0, "angle_from_the_leaving_atom": 112}, {"atoms": "Ge2–Cl4", "group": "Cl", "length_ang": 2.156, "bond_order": 0.87, "charge": -0.3, "hydrogen_bonds_accepted": 0, "angle_from_the_leaving_atom": 112}], "imaginary_modes_counted_as_real_per_cm": ["20i"]}, {"point": "saddle 1", "what": "Between the two ends of its descents, Ge2–O7 forms and H14 moves from O7 to O10.", "unstable_mode_per_cm": "40i", "that_mode_mostly_changes": ["Ge2–O7"], "free_energy_at_25_C_kJ_per_mol": {"ωB97M-V": 43.7, "PBE0-D3(BJ)": 49.5, "r²SCAN-D4": 44.5, "LC-ωPBE-D3(BJ)": 49.2, "ωB97M-V in C-PCM": 40.6}, "energy_without_thermal_terms_by_ωB97M-V_kJ_per_mol": -24.7, "centre": "Ge2", "centre's_charge": 1.25, "centre's_neighbours": [{"atoms": "Ge2–O5", "group": "O(Ge), which leaves", "length_ang": 1.738, "bond_order": 0.84, "charge": -0.9, "hydrogen_bonds_accepted": 1}, {"atoms": "Ge2–Cl1", "group": "Cl", "length_ang": 2.153, "bond_order": 0.88, "charge": -0.29, "hydrogen_bonds_accepted": 0, "angle_from_the_leaving_atom": 114}, {"atoms": "Ge2–Cl3", "group": "Cl", "length_ang": 2.175, "bond_order": 0.84, "charge": -0.33, "hydrogen_bonds_accepted": 0, "angle_from_the_leaving_atom": 106}, {"atoms": "Ge2–Cl4", "group": "Cl", "length_ang": 2.157, "bond_order": 0.87, "charge": -0.3, "hydrogen_bonds_accepted": 0, "angle_from_the_leaving_atom": 116}, {"atoms": "Ge2–O7", "group": "OH₂", "length_ang": 3.099, "bond_order": 0.04, "charge": -0.84, "hydrogen_bonds_accepted": 0, "angle_from_the_leaving_atom": 72}]}, {"point": "intermediate 1", "what": "an adduct", "molecules": "Ge₂H₄O₂Cl₃⁻ + 3 H₂O", "free_energy_at_25_C_kJ_per_mol": {"ωB97M-V": -65.0, "PBE0-D3(BJ)": -55.7, "r²SCAN-D4": -62.6, "LC-ωPBE-D3(BJ)": -53.8, "ωB97M-V in C-PCM": -77.6}, "energy_without_thermal_terms_by_ωB97M-V_kJ_per_mol": -145.6, "centre": "Ge2", "centre's_charge": 1.33, "centre's_neighbours": [{"atoms": "Ge2–O5", "group": "O(Ge), which leaves", "length_ang": 1.777, "bond_order": 0.76, "charge": -0.91, "hydrogen_bonds_accepted": 1}, {"atoms": "Ge2–Cl1", "group": "Cl", "length_ang": 2.477, "bond_order": 0.47, "charge": -0.54, "hydrogen_bonds_accepted": 1, "angle_from_the_leaving_atom": 90}, {"atoms": "Ge2–Cl3", "group": "Cl", "length_ang": 2.287, "bond_order": 0.67, "charge": -0.47, "hydrogen_bonds_accepted": 0, "angle_from_the_leaving_atom": 93}, {"atoms": "Ge2–Cl4", "group": "Cl", "length_ang": 2.203, "bond_order": 0.8, "charge": -0.35, "hydrogen_bonds_accepted": 0, "angle_from_the_leaving_atom": 118}, {"atoms": "Ge2–O8", "group": "OH", "length_ang": 1.807, "bond_order": 0.73, "charge": -0.82, "hydrogen_bonds_accepted": 1, "angle_from_the_leaving_atom": 123}]}, {"point": "saddle 2", "what": "Between the two ends of its descents, Ge2–O9 forms.", "unstable_mode_per_cm": "72i", "that_mode_mostly_changes": ["Ge2–O9"], "free_energy_at_25_C_kJ_per_mol": {"ωB97M-V": -42.2, "PBE0-D3(BJ)": -26.6, "r²SCAN-D4": -39.8, "LC-ωPBE-D3(BJ)": -26.9, "ωB97M-V in C-PCM": -58.1}, "energy_without_thermal_terms_by_ωB97M-V_kJ_per_mol": -124.6, "centre": "Ge2", "centre's_charge": 1.31, "centre's_neighbours": [{"atoms": "Ge2–O5", "group": "O(Ge), which leaves", "length_ang": 1.806, "bond_order": 0.71, "charge": -0.9, "hydrogen_bonds_accepted": 1}, {"atoms": "Ge2–Cl1", "group": "Cl", "length_ang": 2.367, "bond_order": 0.58, "charge": -0.51, "hydrogen_bonds_accepted": 0, "angle_from_the_leaving_atom": 87}, {"atoms": "Ge2–Cl3", "group": "Cl", "length_ang": 2.242, "bond_order": 0.73, "charge": -0.42, "hydrogen_bonds_accepted": 0, "angle_from_the_leaving_atom": 102}, {"atoms": "Ge2–Cl4", "group": "Cl", "length_ang": 2.327, "bond_order": 0.61, "charge": -0.47, "hydrogen_bonds_accepted": 0, "angle_from_the_leaving_atom": 93}, {"atoms": "Ge2–O7", "group": "OH", "length_ang": 1.824, "bond_order": 0.71, "charge": -0.86, "hydrogen_bonds_accepted": 0, "angle_from_the_leaving_atom": 155}, {"atoms": "Ge2–O9", "group": "OH₂", "length_ang": 2.713, "bond_order": 0.11, "charge": -0.78, "hydrogen_bonds_accepted": 0, "angle_from_the_leaving_atom": 78}]}, {"point": "intermediate 2", "what": "an adduct", "molecules": "Ge₂H₆O₃Cl₃⁻ + 2 H₂O", "free_energy_at_25_C_kJ_per_mol": {"ωB97M-V": -48.6, "PBE0-D3(BJ)": -33.0, "r²SCAN-D4": -48.7, "LC-ωPBE-D3(BJ)": -33.1, "ωB97M-V in C-PCM": -71.9}, "energy_without_thermal_terms_by_ωB97M-V_kJ_per_mol": -134.1, "centre": "Ge2", "centre's_charge": 1.32, "centre's_neighbours": [{"atoms": "Ge2–O5", "group": "O(Ge), which leaves", "length_ang": 1.832, "bond_order": 0.66, "charge": -0.91, "hydrogen_bonds_accepted": 1}, {"atoms": "Ge2–Cl1", "group": "Cl", "length_ang": 2.321, "bond_order": 0.62, "charge": -0.49, "hydrogen_bonds_accepted": 0, "angle_from_the_leaving_atom": 91}, {"atoms": "Ge2–Cl3", "group": "Cl", "length_ang": 2.32, "bond_order": 0.64, "charge": -0.49, "hydrogen_bonds_accepted": 0, "angle_from_the_leaving_atom": 95}, {"atoms": "Ge2–Cl4", "group": "Cl", "length_ang": 2.405, "bond_order": 0.53, "charge": -0.53, "hydrogen_bonds_accepted": 0, "angle_from_the_leaving_atom": 92}, {"atoms": "Ge2–O7", "group": "OH", "length_ang": 1.849, "bond_order": 0.66, "charge": -0.89, "hydrogen_bonds_accepted": 0, "angle_from_the_leaving_atom": 169}, {"atoms": "Ge2–O9", "group": "OH₂", "length_ang": 2.111, "bond_order": 0.33, "charge": -0.7, "hydrogen_bonds_accepted": 0, "angle_from_the_leaving_atom": 85}]}, {"point": "saddle 3", "what": "Between the two ends of its descents, H14 moves from O10 to O5 and H19 moves from O7 to O10.", "unstable_mode_per_cm": "416i", "that_mode_mostly_changes": ["O7–H19", "O10–H19"], "free_energy_at_25_C_kJ_per_mol": {"ωB97M-V": -16.3, "PBE0-D3(BJ)": -9.8, "r²SCAN-D4": -29.6, "LC-ωPBE-D3(BJ)": -3.7, "ωB97M-V in C-PCM": -42.6}, "energy_without_thermal_terms_by_ωB97M-V_kJ_per_mol": -99.1, "centre": "Ge2", "centre's_charge": 1.31, "centre's_neighbours": [{"atoms": "Ge2–O5", "group": "O(Ge), which leaves", "length_ang": 1.881, "bond_order": 0.58, "charge": -0.92, "hydrogen_bonds_accepted": 1}, {"atoms": "Ge2–Cl1", "group": "Cl", "length_ang": 2.377, "bond_order": 0.59, "charge": -0.52, "hydrogen_bonds_accepted": 0, "angle_from_the_leaving_atom": 177}, {"atoms": "Ge2–Cl3", "group": "Cl", "length_ang": 2.376, "bond_order": 0.58, "charge": -0.51, "hydrogen_bonds_accepted": 0, "angle_from_the_leaving_atom": 89}, {"atoms": "Ge2–Cl4", "group": "Cl", "length_ang": 2.368, "bond_order": 0.58, "charge": -0.49, "hydrogen_bonds_accepted": 0, "angle_from_the_leaving_atom": 91}, {"atoms": "Ge2–O7", "group": "OH", "length_ang": 1.937, "bond_order": 0.51, "charge": -0.79, "hydrogen_bonds_accepted": 1, "angle_from_the_leaving_atom": 90}, {"atoms": "Ge2–O9", "group": "OH", "length_ang": 1.872, "bond_order": 0.59, "charge": -0.86, "hydrogen_bonds_accepted": 1, "angle_from_the_leaving_atom": 92}], "other_changing_bonds": [{"atoms": "O5–H14", "length_ang": 1.567, "bond_order": 0.17}, {"atoms": "O7–H19", "length_ang": 1.313, "bond_order": 0.34}, {"atoms": "O10–H14", "length_ang": 1.026, "bond_order": 0.66}, {"atoms": "O10–H19", "length_ang": 1.132, "bond_order": 0.5}]}, {"point": "intermediate 3", "what": "an adduct", "molecules": "Ge₂H₆O₃Cl₃⁻ + 2 H₂O", "free_energy_at_25_C_kJ_per_mol": {"ωB97M-V": -53.3, "PBE0-D3(BJ)": -36.8, "r²SCAN-D4": -52.2, "LC-ωPBE-D3(BJ)": -38.0, "ωB97M-V in C-PCM": -78.5}, "energy_without_thermal_terms_by_ωB97M-V_kJ_per_mol": -137.0, "centre": "Ge2", "centre's_charge": 1.33, "centre's_neighbours": [{"atoms": "Ge2–O5", "group": "OH(Ge), which leaves", "length_ang": 2.023, "bond_order": 0.39, "charge": -0.78, "hydrogen_bonds_accepted": 0}, {"atoms": "Ge2–Cl1", "group": "Cl", "length_ang": 2.346, "bond_order": 0.61, "charge": -0.51, "hydrogen_bonds_accepted": 0, "angle_from_the_leaving_atom": 178}, {"atoms": "Ge2–Cl3", "group": "Cl", "length_ang": 2.305, "bond_order": 0.64, "charge": -0.49, "hydrogen_bonds_accepted": 0, "angle_from_the_leaving_atom": 89}, {"atoms": "Ge2–Cl4", "group": "Cl", "length_ang": 2.416, "bond_order": 0.53, "charge": -0.56, "hydrogen_bonds_accepted": 0, "angle_from_the_leaving_atom": 87}, {"atoms": "Ge2–O7", "group": "OH", "length_ang": 1.856, "bond_order": 0.63, "charge": -0.84, "hydrogen_bonds_accepted": 1, "angle_from_the_leaving_atom": 88}, {"atoms": "Ge2–O9", "group": "OH", "length_ang": 1.848, "bond_order": 0.65, "charge": -0.87, "hydrogen_bonds_accepted": 0, "angle_from_the_leaving_atom": 86}]}, {"point": "saddle 4", "what": "Between the two ends of its descents, Ge2–O5 breaks.", "unstable_mode_per_cm": "75i", "that_mode_mostly_changes": ["Ge2–O5"], "free_energy_at_25_C_kJ_per_mol": {"ωB97M-V": -39.4, "PBE0-D3(BJ)": -25.5, "r²SCAN-D4": -38.4, "LC-ωPBE-D3(BJ)": -24.6, "ωB97M-V in C-PCM": -59.4}, "energy_without_thermal_terms_by_ωB97M-V_kJ_per_mol": -120.7, "centre": "Ge2", "centre's_charge": 1.31, "centre's_neighbours": [{"atoms": "Ge2–O5", "group": "OH(Ge), which leaves", "length_ang": 2.668, "bond_order": 0.11, "charge": -0.84, "hydrogen_bonds_accepted": 0}, {"atoms": "Ge2–Cl1", "group": "Cl", "length_ang": 2.324, "bond_order": 0.62, "charge": -0.49, "hydrogen_bonds_accepted": 0, "angle_from_the_leaving_atom": 87}, {"atoms": "Ge2–Cl3", "group": "Cl", "length_ang": 2.223, "bond_order": 0.76, "charge": -0.4, "hydrogen_bonds_accepted": 0, "angle_from_the_leaving_atom": 172}, {"atoms": "Ge2–Cl4", "group": "Cl", "length_ang": 2.395, "bond_order": 0.55, "charge": -0.53, "hydrogen_bonds_accepted": 0, "angle_from_the_leaving_atom": 83}, {"atoms": "Ge2–O7", "group": "OH", "length_ang": 1.83, "bond_order": 0.69, "charge": -0.82, "hydrogen_bonds_accepted": 1, "angle_from_the_leaving_atom": 82}, {"atoms": "Ge2–O9", "group": "OH", "length_ang": 1.814, "bond_order": 0.72, "charge": -0.87, "hydrogen_bonds_accepted": 0, "angle_from_the_leaving_atom": 71}]}, {"point": "the products' complex", "molecules": "GeH₂O₂Cl₃⁻ + GeH₄O + 2 H₂O", "free_energy_at_25_C_kJ_per_mol": {"ωB97M-V": -59.2, "PBE0-D3(BJ)": -52.0, "r²SCAN-D4": -60.7, "LC-ωPBE-D3(BJ)": -47.7, "ωB97M-V in C-PCM": -76.4}, "energy_without_thermal_terms_by_ωB97M-V_kJ_per_mol": -136.8, "centre": "Ge2", "centre's_charge": 1.33, "centre's_neighbours": [{"atoms": "Ge2–O5", "group": "OH(Ge), which leaves", "length_ang": 3.888, "bond_order": 0, "charge": -0.86, "hydrogen_bonds_accepted": 1}, {"atoms": "Ge2–Cl1", "group": "Cl", "length_ang": 2.211, "bond_order": 0.79, "charge": -0.37, "hydrogen_bonds_accepted": 0}, {"atoms": "Ge2–Cl3", "group": "Cl", "length_ang": 2.436, "bond_order": 0.52, "charge": -0.56, "hydrogen_bonds_accepted": 0}, {"atoms": "Ge2–Cl4", "group": "Cl", "length_ang": 2.298, "bond_order": 0.65, "charge": -0.48, "hydrogen_bonds_accepted": 0}, {"atoms": "Ge2–O7", "group": "OH", "length_ang": 1.792, "bond_order": 0.75, "charge": -0.84, "hydrogen_bonds_accepted": 1}, {"atoms": "Ge2–O9", "group": "OH", "length_ang": 1.801, "bond_order": 0.74, "charge": -0.85, "hydrogen_bonds_accepted": 0}], "imaginary_modes_counted_as_real_per_cm": ["3i"]}], "barrier": {"at_25_C_kJ_per_mol": {"ωB97M-V": 48.7, "PBE0-D3(BJ)": 49.5, "r²SCAN-D4": 44.5, "LC-ωPBE-D3(BJ)": 50.1, "ωB97M-V in C-PCM": 45.1}, "range_over_the_methods_kJ_per_mol": 5.6, "that_range_as_percent_of_ωB97M-V's_barrier": 11, "by_ωB97M-V_it_runs": "from intermediate 1 to saddle 3", "its_parts_by_ωB97M-V_kJ_per_mol": {"energy_in_a_vacuum": 67.9, "the_continuum": -21.4, "zero_point_energy": -5.7, "thermal_enthalpy": -6.4, "minus_T_times_entropy": 14.3}, "the_same_rise_by_the_structures'_B3LYP-D4_kJ_per_mol": 44.5}, "rates": [{"celsius": 25, "barrier_by_ωB97M-V_kJ_per_mol": 48.7, "log10_of_the_rate_per_second_with_1_mol_per_L_of_etchant": {"ωB97M-V": 4.3, "PBE0-D3(BJ)": 4.1, "r²SCAN-D4": 5.0, "LC-ωPBE-D3(BJ)": 4.0, "ωB97M-V in C-PCM": 4.9}}, {"celsius": 80, "barrier_by_ωB97M-V_kJ_per_mol": 54.9, "log10_of_the_rate_per_second_with_1_mol_per_L_of_etchant": {"ωB97M-V": 4.7, "PBE0-D3(BJ)": 3.9, "r²SCAN-D4": 4.6, "LC-ωPBE-D3(BJ)": 3.9, "ωB97M-V in C-PCM": 4.7}}], "net_reaction": {"about": "That bond's reaction with the neutral reagent, between separate molecules in the continuum with no explicit water, each at 1 mol/L but for water, which is pure. Against eight measured equilibria, ωB97M-V's net reactions are 28 kJ/mol (109%) too favourable for the four in which HF replaces a borate's OH, and 6 (47%) off on average for the rest.", "smiles": "O + [Cl][Ge]([Cl])([Cl])[O][GeH3] >> [OH][GeH3] + [OH][Ge]([Cl])([Cl])[Cl]", "free_energy_at_25_C_kJ_per_mol": {"ωB97M-V": 4.1, "PBE0-D3(BJ)": 3.7, "r²SCAN-D4": 2.0, "LC-ωPBE-D3(BJ)": 5.3, "CCSD(T)": 6.4, "ωB97M-V in C-PCM": 4.3}, "energy_without_thermal_terms_by_ωB97M-V_kJ_per_mol": 17.9}, "other_saddles_or_held_points": {"about": "These are the structures' own B3LYP-D4 energies, with no thermal terms, above the reactants' complex. None is on the paths above.", "list": [{"between": ["the products' complex", "an adduct"], "is_a_saddle": true, "energy_kJ_per_mol": -38.6, "changing_bonds_ang": ["Ge–O 2.38"]}, {"between": ["intermediate 1", "an adduct"], "is_a_saddle": true, "energy_kJ_per_mol": -29.0, "changing_bonds_ang": ["O–H 1.48", "O–H 1.16", "O–H 1.28", "O–H 1.05"]}, {"between": ["intermediate 1", "an adduct"], "is_a_saddle": true, "energy_kJ_per_mol": -20.0, "changing_bonds_ang": ["O–H 1.23", "O–H 1.44", "O–H 1.07", "O–H 1.19"]}, {"between": ["the products' complex", "intermediate 1"], "is_a_saddle": true, "energy_kJ_per_mol": -18.3, "changing_bonds_ang": ["Ge–O 2.03", "O–H 1.11", "O–H 1.34", "O–H 1.22", "O–H 1.21"]}, {"between": ["an adduct", "a side reaction's product"], "is_a_saddle": true, "energy_kJ_per_mol": -16.8, "changing_bonds_ang": ["Cl–Ge 2.33", "Ge–Cl 2.35", "Ge–Cl 2.33", "Ge–O 1.88", "O–H 1.44", "O–H 1.06"]}, {"between": ["intermediate 1", "an adduct"], "is_a_saddle": true, "energy_kJ_per_mol": -8.8, "changing_bonds_ang": ["O–H 1.06", "O–H 1.34", "O–H 1.45", "O–H 1.12"]}, {"between": ["the reactants' complex", "an adduct"], "is_a_saddle": true, "energy_kJ_per_mol": 15.1, "changing_bonds_ang": ["Ge–O 2.92"]}]}, "starts_in_the_search": 8959, "series": ["Ge–OGeH₃, with OH or Cl on the centre, in which what changes is the number of Cl groups on the centre", "GeCl₃–OGeH₃ with each etchant"], "structures_ang": {"the separate cluster": ["Cl 2.172 -1.576 -2.072", "Ge 1.094 -0.013 -1.060", "Cl 0.075 1.172 -2.548", "Cl 2.530 1.259 -0.071", "O -0.002 -0.765 0.053", "Ge -1.266 -0.111 1.235", "H -1.821 -1.402 1.841", "H -0.504 0.769 2.233", "H -2.279 0.668 0.389"], "the reactants' complex": ["Cl 0.180 1.703 -1.946", "Ge -0.793 -0.177 -2.295", "Cl 0.132 -1.128 -3.994", "Cl -2.859 0.202 -2.782", "O -0.639 -1.149 -0.856", "Ge -1.184 -2.886 -0.470", "O 1.689 3.724 0.955", "O 1.246 1.356 1.923", "O 1.988 -0.695 0.446", "O -1.228 0.546 1.518", "H -0.715 -3.745 -1.649", "H -2.708 -2.815 -0.332", "H -0.444 -3.152 0.841", "H 0.827 4.164 0.942", "H 1.508 2.803 1.359", "H 1.513 1.272 2.850", "H 1.159 -0.921 -0.011", "H 1.734 0.087 1.034", "H -1.121 -0.054 0.760", "H -0.286 0.865 1.708"], "saddle 1": ["Cl -1.910 -1.457 1.002", "Ge -1.651 -1.323 -1.131", "Cl -2.122 -3.312 -1.870", "Cl -3.155 -0.030 -1.978", "O -0.013 -1.018 -1.628", "Ge 0.754 0.351 -2.609", "O -0.861 1.501 -0.125", "O -0.151 0.516 3.897", "O 1.886 -1.307 0.602", "O 1.009 0.954 1.615", "H 1.636 1.120 -1.625", "H 1.562 -0.422 -3.660", "H -0.383 1.176 -3.216", "H -0.137 1.315 0.565", "H 0.332 0.690 3.015", "H 0.277 -0.271 4.264", "H 1.313 -1.399 -0.179", "H 1.590 -0.426 1.003", "H -1.656 1.691 0.392", "H 1.679 1.651 1.665"], "intermediate 1": ["Cl 2.367 0.993 -0.504", "Ge 0.325 0.154 -1.629", "Cl -1.499 -0.817 -2.610", "Cl 0.958 1.193 -3.465", "O -0.674 1.059 -0.472", "Ge -0.481 2.771 0.157", "O 1.343 -0.222 2.422", "O 0.976 -1.493 -1.269", "O -0.669 -3.084 0.308", "O -1.309 -0.705 1.628", "H 0.244 3.591 -0.916", "H 0.284 2.697 1.484", "H -1.940 3.211 0.350", "H 1.703 0.158 1.600", "H -0.088 -2.594 -0.318", "H 1.832 -1.406 -0.814", "H -1.379 -3.446 -0.244", "H -1.182 -1.584 1.202", "H 0.400 -0.407 2.204", "H -1.212 -0.069 0.887"], "saddle 2": ["Cl -1.437 -0.814 2.346", "Ge -1.518 0.866 0.681", "Cl -1.740 2.576 2.114", "Cl -1.675 2.157 -1.249", "O 0.278 0.715 0.555", "Ge 1.467 1.648 -0.470", "O -3.240 0.360 0.357", "O 1.380 -2.044 -1.308", "O -1.246 -1.139 -1.125", "O 1.731 -1.444 1.362", "H 2.807 1.179 0.122", "H 1.323 1.221 -1.937", "H 1.245 3.151 -0.256", "H 1.131 -0.671 1.212", "H -0.309 -1.428 -1.237", "H -3.471 -0.331 0.999", "H -1.455 -0.666 -1.944", "H 1.912 -1.388 -1.784", "H 1.215 -2.048 1.917", "H 1.603 -1.902 -0.355"], "intermediate 2": ["Cl -1.247 -0.600 2.210", "Ge -1.356 0.706 0.295", "Cl -1.519 2.692 1.482", "Cl -1.585 1.853 -1.807", "O 0.472 0.741 0.185", "Ge 1.555 1.874 -0.732", "O -3.176 0.379 0.228", "O 0.742 -2.758 -0.298", "O -1.198 -1.060 -0.852", "O 2.021 -1.081 1.418", "H 1.063 3.319 -0.581", "H 2.909 1.666 -0.027", "H 1.627 1.427 -2.200", "H 1.426 -0.370 1.057", "H -0.451 -1.703 -0.634", "H -3.535 0.894 -0.513", "H -2.028 -1.561 -0.799", "H 1.305 -2.912 -1.072", "H 1.670 -1.264 2.302", "H 1.305 -2.244 0.339"], "saddle 3": ["Cl -3.659 0.075 0.612", "Ge -1.332 0.439 0.290", "Cl -1.417 1.967 2.108", "Cl -1.833 2.124 -1.296", "O 0.512 0.769 0.123", "Ge 1.420 2.242 -0.386", "O -0.961 -0.987 1.547", "O 0.696 -2.670 -1.170", "O -1.294 -0.873 -1.044", "O 1.365 -1.416 1.046", "H 1.447 2.312 -1.923", "H 0.797 3.502 0.230", "H 2.837 1.992 0.170", "H 1.312 -0.478 0.635", "H -0.050 -2.007 -1.226", "H -1.106 -0.668 2.452", "H -1.578 -0.484 -1.884", "H 1.267 -2.480 -1.929", "H 0.293 -1.348 1.406", "H 1.285 -2.011 0.238"], "intermediate 3": ["Cl -1.482 -2.995 1.864", "Ge -0.902 -0.996 0.783", "Cl 1.034 -0.745 2.008", "Cl -2.868 -1.131 -0.614", "O -0.468 0.737 -0.167", "Ge -1.001 2.419 0.402", "O 0.044 -1.877 -0.548", "O 2.611 -1.609 -1.269", "O -1.847 0.053 1.976", "O 1.749 0.947 -1.597", "H -0.350 3.329 -0.652", "H -0.430 2.654 1.803", "H -2.526 2.427 0.328", "H 0.383 0.764 -0.704", "H -0.563 -2.079 -1.278", "H 1.686 -1.780 -0.947", "H -2.792 -0.052 1.783", "H 2.210 0.076 -1.496", "H 2.335 1.599 -1.183", "H 3.177 -1.741 -0.493"], "saddle 4": ["Cl -0.460 0.831 2.648", "Ge 1.438 0.720 1.313", "Cl 2.892 0.840 2.990", "Cl 3.119 0.402 -0.364", "O -0.186 0.922 -0.794", "Ge 0.109 0.000 -2.344", "O 1.063 -1.060 1.107", "O -2.704 0.233 0.102", "O 1.296 2.467 0.846", "O -1.425 -2.119 0.665", "H 1.108 0.850 -3.136", "H -1.254 -0.108 -3.049", "H 0.669 -1.386 -1.989", "H -1.330 -2.661 -0.132", "H -1.105 0.752 -0.469", "H 1.674 -1.421 0.443", "H 0.723 2.457 0.056", "H -2.758 0.682 0.960", "H -0.526 -1.738 0.823", "H -2.344 -0.664 0.321"], "the products' complex": ["Cl -1.851 -4.027 -0.175", "Ge -1.454 -1.878 0.157", "Cl 0.445 -2.442 1.575", "Cl -3.275 -1.202 -1.071", "O -0.191 1.665 -0.828", "Ge -0.908 2.309 0.723", "O -0.363 -1.081 -1.019", "O 2.351 -1.229 -0.840", "O -2.175 -1.088 1.607", "O 2.521 1.510 -0.788", "H -2.430 2.108 0.669", "H -0.513 3.791 0.705", "H -0.271 1.550 1.899", "H -0.345 0.694 -0.921", "H 0.608 -1.239 -0.868", "H 2.509 -0.252 -0.805", "H -1.557 -1.189 2.351", "H 2.873 1.887 -1.609", "H 1.540 1.656 -0.832", "H 2.486 -1.542 0.069"]}, "run_times": ["search by a learned potential (OrbMol-v2) plus a model of solvation, 2 runs (11 to 20 atoms): 298 to 1,068 s each on 16 vCPUs (AMD EPYC).", "convergence of saddles, with the descents to their ends, by B3LYP-D4 in C-PCM water, in PySCF, 13 runs (20 atoms): 325 to 1,226 s each on 8 vCPUs (AMD EPYC, Intel Xeon).", "relaxation of the lowest candidates by B3LYP-D4 in C-PCM water, in PySCF, 5 runs (20 atoms): 355 to 670 s each on 8 vCPUs (AMD EPYC).", "vibrations by B3LYP-D4 in C-PCM water, in PySCF, 10 runs (9 to 20 atoms): 152 to 1,227 s each on 16 vCPUs (AMD EPYC, Intel Xeon).", "def2-TZVPD single points in PySCF, in four functionals in SMD water, and in ωB97M-V also in C-PCM and a vacuum, 21 runs (3 to 20 atoms): 18 to 977 s each on 4 vCPUs (AMD EPYC, Intel Xeon).", "search by a learned potential (OrbMol-v2) plus a model of solvation, 4 runs (3 to 9 atoms): 10 to 203 s each on 4 vCPUs (AMD EPYC).", "relaxation of the lowest candidates by B3LYP-D4 in C-PCM water, in PySCF, 5 runs (3 to 11 atoms): 17 to 278 s each on 4 vCPUs (AMD EPYC).", "vibrations by B3LYP-D4 in C-PCM water, in PySCF, 4 runs (3 to 11 atoms): 7 to 101 s each on 4 vCPUs (AMD EPYC)."]}